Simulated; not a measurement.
{"material": "amorphous SiO₂/largely crystalline HfO₂ with an oxide layer of P, at 3.6×10¹⁴ cations/cm²", "family": "thinner and thicker dipole layers between amorphous silica and largely crystalline hafnia", "design": {"dopant": "P", "codopant": null, "share": 50, "cations": 4}, "added_cations_1e14_per_cm2": {"P": 3.63}, "method": "Learned potentials made this structure. NEP89 quenched the two films, and PET-MAD relaxed them, and then, with every mass set to 25 u, melted the middle of the stack at 5000 K, held it at 3200 K for 4.5 ps, cooled it to 1400 K in 9 ps and then to 100 K, and relaxed it. r²SCAN at 500 eV (PAW, Γ point, dipole correction) then relaxed it for up to 12 steps, towards 0.12 eV/Å. Atoms tagged 0 stayed where the potentials put them, and those tagged 2 moved as one body. The undoped stacks' and crystalline oxides' values were calculated beforehand in the DFT code, with the same PAW files. A threshold shift is the vacuum step of a blank, which is the same stack with a layer of HfO₂, less this stack's. In trials with P alone, at eight cations a cell, no chain of bonds joined the silica to the hafnia in 3 of 16 cells. The shift of such a cell is that of two separate faces with the oxide between them, and not of a bonded gate stack. The blank's layer has as many cations as this one. What HSE06 adds to the blank is taken from a blank with eight. No cell was tested for whether bonds still join the silica to the hafnia.", "check_against_measurements": "At this dose the method failed its check. With La, Al and Y, mean shifts from the blank were 0.165 V off, where predicting no shift gives 0.166, though the three came out in the measured order. From the stack with no layer, which wasn't the check's zero, they were 0.05 V off. The measured values were interpolated or scaled from other doses, and the other elements and quantities are unchecked at this one. No measured shift was compared for P.", "limits": "There is no silicon channel, gate metal or fixed charge, and the layer was put at the interface by hand. The potentials have no explicit long-range electrostatics. PET-MAD's energies favour large dipoles more than r²SCAN's do, so it probably exaggerates differences between layers. The slab's free faces can set its gap. The melt's height is fixed by an assumed volume for each oxide, which the added thickness mostly repeats.", "note": "This is one small glass. Its step scatters from glass to glass by 0.6 to 1.2 V, depending on the layer, so only the mean of many is a prediction. A state's shares are as the DFT code divides it among the atoms, and another division would give other shares.", "zero_of_the_shifts": "The blank only adds HfO₂ to HfO₂, which should shift nothing, yet its vacuum step lies 0.21 ± 0.05 V from that of the stack with no layer, for an unknown cause. So the zero of these shifts is unsure by about that much, and those from the blank were mostly more negative than the measured ones.", "threshold_shift_of_all_cells_V": {"mean": -0.43, "standard_error": 0.091, "cells": 123, "mean_from_the_stack_with_no_layer": -0.207}, "left_out_of_the_mean_because": "the gap was under 0.2 eV", "r2SCAN": {"vacuum_step_hafnia_less_silica_eV": -4.206, "slab_gap_eV": 0.015, "highest_filled_state_shares": {"O": 0.97, "Si": 0.03, "Hf": 0.0, "P": 0.0}, "lowest_empty_state_shares": {"O": 0.4, "Si": 0.0, "Hf": 0.6, "P": 0.0}, "threshold_shift_V": 2.674, "largest_force_left_eV_per_angstrom": 0.163, "dopants": {"P": {"effective_coordination_number": 3.81, "oxygen_bond_angstrom": 1.529, "share_of_its_oxygens_on_Si": 0.2, "share_of_its_oxygens_on_Hf": 0.67}}, "Si_O_Si_bridges": 46, "oxygens_on_one_Si": 5, "O_O_bonds": 0}, "structure_from_the_learned_potentials": {"cell_angstrom": [10.5, 10.5, 29.0], "elements": "O O O O O O Si O Si Si Si O O O O O Si Si Si O O O O O O Si Si Si O O O Si O O O O Si O O O O Si O O O O Si Si O O Si Si O O Si O O O O O Si Si Si Si O O O Si O O O Si O O Hf O O Hf Hf Hf O O O Hf O O O O Hf O O O Hf O O Hf O O O O Hf O Hf O O Hf O O O O O O Hf Hf Hf O Hf Hf O O O Hf Hf O Hf O O O Hf O Hf O O O O O O O O Hf Hf O O Hf P O O O O O O P P O O P O O", "tags": "01000110010010111010110110011101111010000110111101110000110000011010101022221112112112212212212122211122122221112211111112221112121121212122221111111111111111", "positions_angstrom": [[2.609, 7.785, 8.513], [5.888, 5.47, 11.794], [5.663, 5.964, 8.73], [4.306, 8.141, 6.565], [8.296, 1.01, 6.401], [8.42, 6.007, 12.314], [6.534, 0.092, 14.523], [8.242, 5.737, 7.725], [5.286, 4.387, 8.664], [8.805, 3.709, 11.397], [10.488, 8.053, 6.679], [6.395, 3.799, 7.654], [1.492, 2.261, 12.6], [2.153, 3.563, 5.945], [5.338, 3.63, 10.048], [1.604, 9.987, 8.994], [0.877, 3.73, 12.397], [8.825, 5.439, 6.238], [1.306, 8.402, 9.197], [3.838, 4.085, 8.002], [5.059, 0.897, 10.798], [2.01, 3.337, 15.221], [0.274, 1.742, 6.235], [5.515, 0.979, 13.665], [5.685, 9.198, 15.017], [6.728, 1.001, 6.732], [0.624, 3.317, 6.479], [1.779, 0.768, 13.125], [7.479, 7.013, 10.067], [10.346, 0.222, 10.846], [6.477, 1.127, 8.36], [5.879, 0.152, 9.574], [9.803, 3.465, 12.632], [7.069, 9.969, 10.544], [4.735, 2.985, 12.395], [6.797, 8.0, 7.749], [0.538, 3.366, 9.597], [1.538, 8.068, 6.161], [9.853, 0.628, 8.429], [2.889, 5.972, 6.49], [6.051, 10.086, 6.308], [0.082, 9.337, 11.64], [1.358, 1.974, 9.667], [4.785, 4.361, 5.585], [3.288, 0.561, 12.642], [1.16, 4.239, 10.862], [4.674, 1.343, 12.322], [0.561, 0.605, 9.462], [9.567, 6.902, 5.941], [9.459, 3.147, 10.019], [7.572, 9.296, 11.962], [7.055, 6.595, 11.572], [9.976, 4.324, 5.909], [4.895, 9.647, 8.629], [7.15, 6.618, 8.542], [6.222, 2.207, 5.748], [0.943, 9.905, 12.902], [0.947, 8.247, 10.783], [7.487, 4.775, 5.476], [0.604, 3.731, 8.033], [3.409, 4.463, 6.468], [5.507, 8.925, 7.311], [6.265, 3.812, 6.034], [5.812, 3.863, 11.55], [1.44, 4.864, 13.488], [0.049, 7.833, 8.33], [7.308, 3.225, 11.734], [2.859, 7.511, 6.929], [8.922, 5.318, 11.09], [9.984, 9.557, 6.33], [6.635, 7.987, 12.276], [9.77, 0.587, 6.822], [8.912, 3.578, 21.51], [1.919, 8.828, 21.517], [7.162, 10.242, 21.996], [3.662, 1.182, 23.524], [0.119, 2.163, 19.501], [3.694, 0.584, 18.085], [1.872, 3.516, 19.482], [5.414, 2.329, 23.098], [1.998, 4.728, 17.9], [7.039, 7.345, 19.334], [3.668, 8.874, 23.476], [8.891, 8.465, 19.355], [9.112, 8.773, 11.918], [1.916, 6.107, 21.708], [7.165, 6.433, 23.52], [0.177, 7.426, 19.581], [7.164, 4.992, 21.994], [1.915, 3.579, 21.513], [2.977, 5.561, 15.453], [5.417, 3.576, 21.511], [3.664, 10.241, 21.999], [7.043, 9.93, 19.719], [8.914, 8.826, 21.514], [7.264, 5.854, 17.822], [0.166, 6.433, 23.522], [5.413, 0.855, 21.71], [7.165, 1.184, 23.52], [7.275, 2.172, 19.575], [0.254, 5.996, 18.019], [7.226, 4.014, 16.62], [8.913, 2.33, 23.095], [3.666, 3.624, 23.47], [1.763, 7.285, 17.669], [1.916, 7.578, 23.1], [1.915, 0.856, 21.709], [0.164, 1.184, 23.522], [3.666, 6.431, 23.52], [3.708, 4.412, 19.911], [8.979, 7.004, 17.792], [5.262, 5.152, 17.949], [0.164, 10.243, 21.998], [3.665, 4.992, 21.994], [7.143, 0.739, 18.012], [1.525, 0.91, 14.756], [5.493, 3.532, 19.339], [3.468, 6.102, 17.452], [0.111, 4.76, 19.805], [2.897, 1.909, 19.164], [8.731, 2.108, 17.535], [5.415, 7.579, 23.096], [1.914, 2.329, 23.098], [0.164, 8.874, 23.473], [5.42, 8.494, 19.544], [5.341, 1.79, 18.172], [7.244, 4.71, 19.636], [8.914, 0.853, 21.708], [1.915, 8.528, 19.337], [5.413, 8.827, 21.511], [0.107, 0.6, 18.242], [4.109, 7.786, 16.35], [5.415, 6.104, 21.705], [8.928, 9.994, 17.956], [7.162, 8.875, 23.47], [7.577, 10.147, 13.367], [7.164, 3.626, 23.472], [3.763, 9.876, 19.783], [0.162, 3.626, 23.469], [0.164, 4.994, 21.995], [8.915, 7.579, 23.099], [8.915, 6.106, 21.708], [0.18, 9.904, 19.869], [8.933, 3.289, 19.492], [5.465, 8.432, 16.318], [0.946, 1.946, 16.936], [9.261, 4.422, 17.679], [5.46, 9.5, 17.557], [1.849, 10.041, 17.918], [0.504, 5.433, 15.819], [3.34, 1.507, 16.278], [1.672, 4.903, 15.038], [1.958, 1.922, 15.819], [6.551, 7.402, 16.591], [9.346, 3.199, 15.306], [8.641, 3.404, 16.552], [7.023, 0.662, 15.944], [3.792, 7.362, 19.152]]}, "structure_after_r2SCAN": {"cell_angstrom": [10.5, 10.5, 29.0], "elements": "O O O O O O Si O Si Si Si O O O O O Si Si Si O O O O O O Si Si Si O O O Si O O O O Si O O O O Si O O O O Si Si O O Si Si O O Si O O O O O Si Si Si Si O O O Si O O O Si O O Hf O O Hf Hf Hf O O O Hf O O O O Hf O O O Hf O O Hf O O O O Hf O Hf O O Hf O O O O O O Hf Hf Hf O Hf Hf O O O Hf Hf O Hf O O O Hf O Hf O O O O O O O O Hf Hf O O Hf P O O O O O O P P O O P O O", "tags": "01000110010010111010110110011101111010000110111101110000110000011010101022221112112112212212212122211122122221112211111112221112121121212122221111111111111111", "positions_angstrom": [[2.609, 7.785, 8.513], [6.001, 5.298, 11.927], [5.663, 5.964, 8.73], [4.306, 8.141, 6.565], [8.296, 1.01, 6.401], [8.391, 6.239, 12.836], [6.702, -0.11, 14.154], [8.242, 5.737, 7.725], [5.286, 4.387, 8.664], [8.613, 3.589, 11.214], [10.488, 8.053, 6.679], [6.395, 3.799, 7.654], [1.174, 2.155, 12.615], [2.153, 3.563, 5.945], [5.3, 3.609, 10.046], [1.606, 9.96, 8.889], [0.719, 3.665, 12.254], [8.825, 5.439, 6.238], [1.318, 8.392, 9.172], [3.838, 4.085, 8.002], [5.03, 0.79, 10.766], [2.361, 3.167, 14.977], [0.274, 1.742, 6.235], [5.46, 0.7, 13.568], [6.031, 8.902, 14.683], [6.728, 1.001, 6.732], [0.624, 3.317, 6.479], [1.649, 0.689, 13.043], [7.536, 7.1, 10.033], [10.532, 0.193, 10.853], [6.477, 1.127, 8.36], [5.886, 0.122, 9.53], [9.649, 3.698, 12.485], [7.101, 9.907, 10.359], [4.727, 2.869, 12.407], [6.797, 8.0, 7.749], [0.519, 3.265, 9.55], [1.538, 8.068, 6.161], [9.853, 0.628, 8.429], [2.889, 5.972, 6.49], [6.051, 10.086, 6.308], [0.122, 9.25, 11.575], [1.44, 1.934, 9.57], [4.785, 4.361, 5.585], [3.17, 0.601, 12.581], [1.133, 4.171, 10.772], [4.634, 1.253, 12.256], [0.608, 0.583, 9.408], [9.567, 6.902, 5.941], [9.507, 2.872, 10.031], [7.6, 9.048, 11.656], [7.383, 6.281, 11.562], [9.976, 4.324, 5.909], [4.895, 9.647, 8.629], [7.15, 6.618, 8.542], [6.222, 2.207, 5.748], [0.858, 9.786, 12.949], [1.098, 8.228, 10.771], [7.487, 4.775, 5.476], [0.604, 3.731, 8.033], [3.409, 4.463, 6.468], [5.507, 8.925, 7.311], [6.265, 3.812, 6.034], [5.844, 3.749, 11.552], [1.572, 4.705, 13.264], [0.049, 7.833, 8.33], [7.236, 2.85, 11.694], [2.859, 7.511, 6.929], [8.179, 4.995, 10.668], [9.984, 9.557, 6.33], [6.678, 7.823, 12.113], [9.77, 0.587, 6.822], [9.288, 3.116, 21.077], [2.296, 8.367, 21.084], [7.539, 9.781, 21.563], [4.039, 0.721, 23.092], [0.453, 1.687, 19.2], [4.095, 0.215, 17.67], [2.245, 3.034, 19.011], [5.79, 1.868, 22.665], [2.424, 4.417, 17.574], [7.401, 6.908, 18.921], [4.044, 8.412, 23.043], [9.235, 8.057, 18.922], [9.174, 8.645, 11.613], [2.292, 5.645, 21.275], [7.542, 5.972, 23.087], [0.546, 7.048, 19.208], [7.54, 4.531, 21.561], [2.291, 3.118, 21.08], [3.246, 5.398, 15.085], [5.794, 3.114, 21.078], [4.04, 9.78, 21.566], [7.441, 9.486, 19.333], [9.29, 8.365, 21.081], [7.629, 5.438, 17.343], [0.542, 5.972, 23.089], [5.789, 0.394, 21.277], [7.541, 0.722, 23.087], [7.659, 1.751, 19.155], [0.634, 5.619, 17.662], [7.652, 3.573, 16.182], [9.29, 1.869, 22.662], [4.042, 3.163, 23.037], [2.131, 6.945, 17.297], [2.293, 7.116, 22.667], [2.291, 0.395, 21.276], [0.54, 0.723, 23.09], [4.043, 5.97, 23.088], [4.082, 3.979, 19.498], [9.342, 6.599, 17.423], [5.636, 4.773, 17.52], [0.541, 9.782, 21.565], [4.041, 4.531, 21.561], [7.517, 0.341, 17.572], [1.559, 0.791, 14.752], [5.863, 3.127, 18.914], [3.852, 5.772, 17.044], [0.501, 4.315, 19.398], [3.406, 1.478, 18.896], [9.169, 1.685, 17.13], [5.792, 7.117, 22.663], [2.291, 1.868, 22.665], [0.54, 8.413, 23.04], [5.802, 8.065, 19.111], [5.727, 1.41, 17.762], [7.627, 4.293, 19.199], [9.291, 0.392, 21.275], [2.285, 8.169, 18.904], [5.789, 8.366, 21.078], [0.468, 0.23, 17.819], [4.472, 7.5, 16.037], [5.792, 5.643, 21.272], [9.297, 9.594, 17.538], [7.538, 8.414, 23.037], [7.708, 10.086, 12.983], [7.541, 3.165, 23.039], [4.131, 9.45, 19.355], [0.538, 3.164, 23.036], [0.541, 4.532, 21.562], [9.292, 7.117, 22.666], [9.292, 5.644, 21.275], [0.548, 9.51, 19.425], [9.304, 2.866, 19.07], [5.847, 8.094, 15.924], [1.477, 1.924, 16.954], [9.645, 4.018, 17.297], [5.88, 9.153, 17.2], [2.218, 9.725, 17.499], [0.805, 5.176, 15.598], [3.662, 1.292, 15.971], [1.944, 4.71, 14.734], [2.272, 1.795, 15.64], [6.903, 7.042, 16.221], [9.894, 2.79, 14.973], [9.078, 3.001, 16.144], [7.283, 0.411, 15.589], [4.152, 6.949, 18.795]]}, "run_times": ["melt and quench of 2 cells with the learned potential PET-MAD, 64 runs (158 atoms): 2,179 to 6,415 s each on 4 vCPUs (AMD EPYC, Intel Xeon).", "r²SCAN relaxation, 128 runs (158 atoms): 103 to 735 s each on 16 vCPUs (AMD EPYC, Intel Xeon).", "HSE06 single point, 4 runs (158 atoms): 361 to 470 s each on 16 vCPUs (AMD EPYC)."]}